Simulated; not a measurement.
{"formula": "Cu2MnO5", "space_group": "C2/m", "property": "Bader charges", "method": {"name": "r²SCAN+U (U = 3 eV on Cu and 1.7 eV on Mn), with Bader's analysis of the density", "program": "our DFT code", "known_error": "In our tests on over 100 crystals, our DFT code's and VASP's mean charges of an element differed by 0.01 e in the median, and by about 0.3 e at most, in perchlorates, where our DFT code's match a calculation with all the electrons."}, "notes": ["Sites are numbered by element in the order of the structure's list, and are given only where an element's atoms differ by 0.05 e or more.", "A Bader charge is not an oxidation state: in a salt it's usually smaller, and in an alloy it also counts how the atoms share the space.", "Our own script averages the atoms' charges, and gives any maximum of the density on a bond between two like atoms of a non-metal or metalloid to those atoms.", "The remaining notes are on the crystal's structure and ground state.", "In our tests on ten oxides and oxychlorides of divalent Cu, the gap in r²SCAN with a U missed measured ones by 0.4 eV on average, and was from 1.0 too narrow to 0.4 too wide.", "r²SCAN+U can choose the wrong magnetic order, or give one to a crystal that really has none.", "Where Cu is beyond divalent, the gap and the moments can be false: r²SCAN with a U gave both to LaCuO₃, whose films are paramagnetic metals (Wang et al., arXiv:2504.07369, 2025)."], "structure": {"cell": {"a": 9.431, "b": 6.394, "c": 8.128, "beta": 123.41}, "sites": [["Cu", "4e", 0.25, 0.25, 0], ["Cu", "4i", 0.0609, 0, 0.2064], ["Mn", "4i", 0.3821, 0, 0.6854], ["O", "4i", 0.1593, 0, 0.0338], ["O", "4i", 0.2804, 0, 0.446], ["O", "4i", 0.2692, 0, 0.7766], ["O", "8j", 0.0115, 0.2913, 0.7753]], "relaxed_in": "r²SCAN+U (U = 3 eV on Cu and 1.7 eV on Mn)", "starting_structure": "a calculated one from the Open Quantum Materials Database"}, "values": {"mean_charges_e": {"Cu": 1.27, "Mn": 2.04, "O": -0.92}, "charges_of_unlike_sites_e": {"O1": -1.08, "O2": -0.86, "O3": -0.78, "O4": -0.93}, "mean_basin_volumes_Å3": {"Cu": 10.0, "Mn": 7.5, "O": 14.5}}, "ground_state": {"method": "r²SCAN+U", "program": "our DFT code", "energy_above_hull_meV_per_atom": 192, "magnetic_order": "antiferromagnetic"}, "notes_on_the_results": {"notes": ["The basins leave out 2% of the cell, where the density is under 0.001 electrons per bohr³."]}, "run_times": {"this_property": ["Our DFT code, r²SCAN+U single point with Bader charges (32 atoms, 96 k-points, spin-polarised): 93 s on 16 vCPUs (AMD EPYC)."]}}